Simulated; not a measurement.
{"formula": "Co3Ga", "space_group": "Fm-3m", "property": "a calculation that gave no result", "of": {"calculation": "small strains"}, "method": {"name": "small strains, for the crystal as relaxed in r²SCAN", "program": "The DFT code for the ground state"}, "notes": ["The remaining notes are on the crystal's structure and ground state.", "r²SCAN puts the magnetic metals Cr, Fe and Co too low in energy beside many of their compounds, so one that has been made can seem unstable, most of all where that element is among its competing phases.", "r²SCAN can give a metal moments that are too large, or that the real one lacks, and can choose the wrong order."], "caution": "The crystal's structure or ground state is in some doubt; see the notes after the results.", "structure": {"cell": {"a": 5.674}, "sites": [["Co", "4a", 0, 0, 0], ["Co", "8c", 0.25, 0.25, 0.25], ["Ga", "4b", 0.5, 0.5, 0.5]], "relaxed_in": "r²SCAN", "starting_structure": "a calculated one from the Alexandria database"}, "ground_state": {"method": "r²SCAN", "program": "dft", "energy_above_hull_meV_per_atom": 11, "magnetic_order": "ferromagnetic"}, "notes_on_the_results": {"notes": ["A strained cell's electrons did not reach self-consistency.", "The remaining notes are on the crystal's structure and ground state.", "Learned potentials relaxed some other structures of this formula and put them higher, and DFT didn't calculate them, so one may still be lower."]}, "run_times": {"this_calculation": ["r²SCAN relaxation in a fixed cell for the elastic constants (4 atoms, 18×18×18 k-mesh, spin-polarised, 3 steps): 2.1 min on 16 vCPUs (AMD EPYC).", "r²SCAN relaxation in a fixed cell for the elastic constants, with its SCF unconverged, 4 runs (4 atoms, 18×18×18 k-mesh, spin-polarised): 2.6 to 5.0 min each on 16 vCPUs (AMD EPYC), summing to 17 min.", "Together these used 5.0 vCPU-hours."]}}